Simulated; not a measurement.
{"formula": "SrCa2Zn9", "space_group": "R-3m", "property": "relaxed structure and formation energy", "method": {"name": "r²SCAN", "program": "dft", "known_error": "On alloys and other crystals with few anions or none in our tests, it missed measured formation enthalpies by 0.05 eV per atom and volumes by 1.5% on average. Its competing phases and elements may have used any of our builds. Put on one zero, their energies agreed within 0.13 meV per atom in nine of ten, but about one magnetic run in fifty ended in another state."}, "notes": ["A learned potential took the relaxation's first steps, and DFT finished it. No distortion of lower symmetry was looked for, except any that an order of spins or orbitals brings, so the crystal may be unstable against one.", "The hull is built from a list of measured and predicted phases of these elements, in the same method. Most of those were relaxed by a learned potential and then loosely by DFT, which in a few left the potential's cell as it was.", "The states at the Fermi level are averaged over about 0.1 eV.", "A label such as Zn1 counts that element's sites, in the structure's order.", "The formation energy is relative to fcc Sr (ferromagnetic in r²SCAN, unlike the real metal; the moments lower that metal by about 8 meV per Sr atom), fcc Ca and hcp Zn.", "Our list of phases has no other structure of this formula, so none was compared."], "values": {"formation_energy_eV_per_atom": -0.268, "energy_above_hull_meV_per_atom": 21, "cohesive_energy_eV_per_atom": 1.87, "band_gap_eV": 0.0, "states_at_fermi_level_per_eV_per_atom": 0.38, "unenhanced_sommerfeld_coefficient_mJ_per_K2_per_mol_of_atoms": 0.9, "density_g_per_cm3": 5.54, "volume_Å3_per_atom": 18.87, "magnetic_order": "none", "dimensions_of_bonding": 3, "is_polar": false, "nearest_neighbours_Å": {"Zn–Zn": 2.63, "Ca–Zn": 3.17, "Sr–Zn": 3.19}, "neighbours": {"Sr": "18 Zn (6 at 3.19 and 12 at 3.48 Å) and 2 Ca at 3.69 Å", "Ca": "12 Zn (3 at 3.17, 6 at 3.19 and 3 at 3.25 Å), 3 Ca at 3.40 Å and 1 Sr at 3.69 Å", "Zn1": "6 Zn at 2.71 Å and 6 Ca at 3.25 Å [icosahedron]", "Zn2": "9 Zn (3 at 2.63, 3 at 2.66 and 3 at 3.19 Å) and 3 Sr at 3.19 Å", "Zn3": "7 Zn at 2.63 to 2.81 Å, 3 Ca (1 at 3.17 and 2 at 3.19 Å) and 2 Sr at 3.48 Å [icosahedron]"}, "lowest_mixture_of_other_formulas": [{"formula": "CaZn2", "space_group": "Imma", "share_of_atoms": 0.5, "formation_energy_eV_per_atom": -0.318, "structure_is_from": "the Materials Project"}, {"formula": "SrZn5", "space_group": "Pnma", "share_of_atoms": 0.5, "formation_energy_eV_per_atom": -0.26, "structure_is_from": "the Materials Project"}], "energy_above_that_mixture_meV_per_atom": 21}, "structure": {"cell": {"a": 5.531, "c": 25.647}, "sites": [["Sr", "3a", 0, 0, 0], ["Ca", "6c", 0, 0, 0.1439], ["Zn", "3b", 0, 0, 0.5], ["Zn", "6c", 0, 0, 0.3348], ["Zn", "18h", 0.1639, 0.8361, 0.2511]], "relaxed_in": "r²SCAN", "before_relaxation": {"source": "a calculated one from the Alexandria database", "space_group": "R-3m", "cell": {"a": 5.617, "c": 25.935}, "sites": [["Sr", "3a", 0, 0, 0], ["Ca", "6c", 0, 0, 0.1438], ["Zn", "3b", 0, 0, 0.5], ["Zn", "6c", 0, 0, 0.3352], ["Zn", "18h", 0.1631, 0.8369, 0.2506]]}}, "notes_on_the_results": {"notes": ["The relaxed crystal is itself among the listed phases, one from Alexandria.", "No lower state came from starting with parallel spins."]}, "run_times": {"relaxation_and_ground_state": ["The learned potential PET-MAD, first guess at the structure, which DFT may not use (12 atoms): 11 s on 4 vCPUs (Intel Xeon).", "r²SCAN single point, 5 runs (12 atoms): from 14 s (196 k-points, light settings) to 34 s (500 k-points) on 4 vCPUs (Intel Xeon), summing to 1.9 min.", "r²SCAN relaxation, 2 runs (12 atoms, 4 steps): 8 s (196 k-points) and 23 s (500 k-points) on 16 vCPUs (Intel Xeon).", "r²SCAN single point with band energies (12 atoms, 196 k-points, bands at 98 k-points): 9 s on 16 vCPUs (AMD EPYC).", "Together these used 19 vCPU-minutes."]}}